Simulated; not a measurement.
{"formula": "BiMnSbO6", "space_group": "P-31c", "property": "lattice thermal conductivity", "of": {"temperature_K": 600}, "method": {"name": "the phonons' Boltzmann equation with three-phonon, four-phonon and isotope scattering but none by spins, and wave-like tunnelling between branches, on forces from r²SCAN+U", "program": "The DFT code, phono3py 4.13 and FourPhonon 1.3, with our own scripts for the force constants", "known_error": "In our test of r²SCAN near 300 K on 44 crystals that are bonded in three dimensions, it lay typically 13% above single crystals' measured values and 50% above polycrystals', and one in ten was off by a factor of 2. None of those was a metal or a magnet, or held hydrogen."}, "notes": ["The crystal is taken as perfectly ordered, and any mixing of its elements on one kind of site, as in a solid solution, would usually lower the conductivity, and greatly if their masses differ widely.", "The conductivity is a mean over directions, for the perfect lattice as it is at 0 K, whether or not that survives to this temperature.", "The force constants were fitted to the forces in 40 randomly displaced supercells, with Born charges found by perturbation theory with PBEsol+U, on the crystal as relaxed in that, with a U of 3.9 eV on Mn.", "The strongest bonds set the cubic forces' share, which says little of a loosely held atom.", "The carriers' medians are weighted by the heat that each mode carries, and that of the free path needn't be the product of the other two. These medians follow whichever modes still carry the heat, so more scattering can raise them.", "Branches are counted from the lowest at each wavevector.", "The phonons' mesh has 405 wavevectors, and a listed mode's share of the heat is that of all its equivalent wavevectors together. The modes nearest Γ also stand for the longer waves that the mesh misses, so their shares, and those of the lowest frequencies, depend on the mesh.", "Tunnelling between branches is in the conductivity, and is left out of the shares of the heat and of the medians.", "The heat capacity and the diffusivity too are the vibrations' alone.", "Wavevectors q are in the reciprocal axes of the conventional cell.", "The vibrations are calculated without spin–orbit coupling, which can shift them with such heavy atoms.", "The remaining notes are on the crystal's structure and ground state.", "In our tests on oxides, the gap in r²SCAN with a U missed measured ones by 0.5 eV on average, and was about as often too wide as too narrow.", "With spin–orbit coupling a gap in r²SCAN+U is usually too narrow, so it needn't be nearer the real one than the gap without.", "r²SCAN+U can choose the wrong magnetic order, or give one to a crystal that really has none."], "caution": "The crystal's structure or ground state is in some doubt; see the notes after the results.", "values": {"conductivity_W_per_m_K": 3.0, "conductivity_by_axis_W_per_m_K": {"a": 3.2, "b": 3.2, "c": 2.5}, "isotopically_pure_conductivity_W_per_m_K": 3.0, "conductivity_in_100_nm_grains_W_per_m_K": 2.6, "conductivity_by_axis_within_one_100_nm_grain_W_per_m_K": {"a": 2.8, "b": 2.8, "c": 2.2}, "frequency_below_which_heat_is_carried_in_100_nm_grains_cm-1": {"50%": 89, "90%": 361}, "percent_of_heat_by_the_lowest_three_branches_in_100_nm_grains": 43, "lattice_thermal_diffusivity_mm2_per_s": 0.99, "isochoric_heat_capacity_MJ_per_m3_K": 3.02, "heat_carriers": {"median_free_path_nm": 7.0, "median_speed_km_per_s": 2.3, "median_lifetime_ps": 3.8, "percent_of_heat_capacity_that_carries_half_the_heat": 2.0}, "frequency_below_which_heat_is_carried_cm-1": {"50%": 68, "90%": 321}, "percent_of_heat_by_frequency_cm-1": {"0 to 100": 60, "100 to 200": 20, "200 to 300": 7, "300 to 400": 5, "400 to 500": 1, "500 to 600": 4, "over 600": 3}, "percent_of_heat_by_branch": {"1": 17, "2": 16, "3": 17, "4": 2, "5": 5, "6": 2, "7 to 54": 41}, "modes_that_carry_the_most_heat": [{"branch": 3, "at": "q = (1/9, 0, 0)", "equivalent_wavevectors": 6, "frequency_cm-1": 52, "speed_km_per_s": 5.8, "lifetime_ps": 10, "percent_of_heat": 7.0}, {"branch": 1, "at": "q = (1/9, 0, 1/5)", "equivalent_wavevectors": 12, "frequency_cm-1": 30, "speed_km_per_s": 2.7, "lifetime_ps": 20, "percent_of_heat": 4.9}, {"branch": 3, "at": "q = (1/9, 0, 1/5)", "equivalent_wavevectors": 12, "frequency_cm-1": 61, "speed_km_per_s": 5.0, "lifetime_ps": 5.5, "percent_of_heat": 4.7}, {"branch": 2, "at": "q = (1/9, 0, 1/5)", "equivalent_wavevectors": 12, "frequency_cm-1": 33, "speed_km_per_s": 3.1, "lifetime_ps": 13, "percent_of_heat": 4.3}, {"branch": 2, "at": "q = (1/9, 0, 0)", "equivalent_wavevectors": 6, "frequency_cm-1": 30, "speed_km_per_s": 3.4, "lifetime_ps": 11, "percent_of_heat": 2.5}, {"branch": 1, "at": "q = (1/9, 0, 0)", "equivalent_wavevectors": 6, "frequency_cm-1": 21, "speed_km_per_s": 2.3, "lifetime_ps": 23, "percent_of_heat": 2.5}, {"branch": 3, "at": "q = (0, 0, 1/5)", "equivalent_wavevectors": 2, "frequency_cm-1": 34, "speed_km_per_s": 4.9, "lifetime_ps": 17, "percent_of_heat": 2.5}, {"branch": 1, "at": "q = (1/9, 0, 2/5)", "equivalent_wavevectors": 12, "frequency_cm-1": 42, "speed_km_per_s": 2.3, "lifetime_ps": 10.0, "percent_of_heat": 1.5}], "heat_capacity_weighted_anharmonic_linewidth_percent_of_frequency": 2.5, "cubic_forces_at_classical_thermal_displacements_percent_of_harmonic": 19, "four_phonon_percent_of_heat_carrying_phonons_scattering": 14, "tunnelling_percent_of_conductivity": 17}, "structure": {"cell": {"a": 5.138, "c": 9.971}, "sites": [["Bi", "2b", 0, 0, 0], ["Mn", "2c", "1/3", "2/3", 0.25], ["Sb", "2d", "2/3", "1/3", 0.25], ["O", "12i", 0.0112, 0.3765, 0.1426]], "relaxed_in": "r²SCAN+U (U = 1.7 eV on Mn)", "starting_structure": "a guess, made by putting other elements into another crystal's structure, and relaxing or resizing it with learned potentials"}, "ground_state": {"method": "r²SCAN+U", "program": "dft", "energy_above_hull_meV_per_atom": 0, "magnetic_order": "antiferromagnetic"}, "notes_on_the_results": {"notes": ["The forces are those of the antiferromagnetic state that was calculated, at 0 K. Its spins then have less symmetry than the crystal, so the fit averages the force constants over their domains, and misses the harmonic forces by 0.8%. Heat that the spins carry is left out, and so is their scattering of phonons. That scattering would lower the lattice's part, above all where the spins are disordered. In our test at 300 K, MnF₂, MnO and MnTe, and NiO and Fe₂O₃ with a U, came out at 0.7 to 1.4 times their measured conductivities, but Cr₂O₃ at 3.4 times.", "The conductivity would be 16% higher without four-phonon scattering, and unchanged in the relaxation-time approximation.", "Our own correction for the longest sound waves, which phono3py's mesh samples poorly, gives 10% of the conductivity.", "The grains' walls are taken to scatter every phonon. The conductivity in grains includes 0.52 W/(m K) of tunnelling, which was calculated again with the walls' scattering added to the modes' widths. The values by axis within one grain include tunnelling.", "Tunnelling isn't calculated again for the mean values without four-phonon scattering and with one isotope of each element, but is held at 0.52 W/(m K).", "By the fitted force constants, the lowest optical mode at Γ is 75 cm⁻¹, moving the atoms mostly perpendicular to c, with 99% of its kinetic energy on Bi; and the lowest mode of the waves that double the cell, at M, is 46 cm⁻¹, with 59% of its kinetic energy on Bi, 24% on Sb and 13% on O. A mode can be low because its atoms are heavy, so these shares needn't show which atom is held most loosely.", "A separate calculation of its harmonic spectrum, by frozen waves, found no imaginary mode at its own wavevectors.", "The remaining notes are on the crystal's structure and ground state.", "The ground state's band edges weren't searched for again with spin–orbit coupling, so its gap with that may be too wide."]}, "run_times": {"this_property": ["Drawing of randomly displaced supercells: 3 s on 4 vCPUs (AMD EPYC).", "r²SCAN+U single point, 44 runs (spin-polarised): from 54 s (108 atoms, 2×2×2 k-mesh) to 3.6 min (180 atoms, 2×2×2 k-mesh) on 16 vCPUs (AMD EPYC), summing to 67 min.", "PBEsol+U single point (36 atoms, 24 k-points, spin-polarised): 29 s on 4 vCPUs (AMD EPYC).", "PBEsol+U single point (36 atoms, 90 k-points, spin-polarised): 23 s on 16 vCPUs (AMD EPYC).", "PBEsol+U relaxation (36 atoms, 24 k-points, spin-polarised, 7 steps): 22 s on 16 vCPUs (AMD EPYC).", "PBEsol+U single point with band energies, 2 runs (36 atoms, 90 k-points, spin-polarised): 28 s (bands at 20 k-points) and 44 s (bands at 75 k-points) on 16 vCPUs (AMD EPYC).", "PBEsol+U DFPT permittivity and Born charges with their ground state (36 atoms, 54 k-points, further k-points of its own for the field's response, spin-polarised): 4.0 min on 16 vCPUs (AMD EPYC).", "phono3py and FourPhonon, phonon Boltzmann transport with three-phonon scattering and randomly sampled four-phonon processes, after a fit of force constants to given forces (18 atoms, 405 three-phonon q-points): 3.9 min on 16 vCPUs (AMD EPYC).", "Together these used 21 vCPU-hours."]}}